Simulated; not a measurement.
{"formula": "Fr2AmB2O7", "space_group": "C2/c", "property": "magnetic ground state among collinear orders", "method": {"name": "r²SCAN", "program": "dft", "known_error": "On compounds of Ce, Yb and the actinides in our tests, it told rightly whether a magnet has a net moment or is an antiferromagnet in 29 of 41, and gave moments to 30 of 43 that have no magnetic order."}, "notes": ["The moments are spins alone, and a site's is that within a sphere whose radius is about 0.4 of its atom's shortest bond.", "A label such as O4 counts that element's sites, in the structure's order.", "The values with spin–orbit coupling rest on a further run, with no atom moved and the spins started along c. All the others leave it out.", "Nearly all the compounds of Am and Fr from which the hull is built are copies of like elements' compounds, so a missing competing phase is likelier than usual.", "A partly filled 5f shell has several states in r²SCAN, and a calculation can end in one that is up to 0.1 eV per atom above the lowest, with another gap and another ranking of the magnetic orders. In our tests against measurement, r²SCAN bound trivalent americium too weakly, by about 0.8 eV for each Am atom, and tetravalent by 0.4. So it can make americium divalent where it really isn't.", "The moments on americium are the spins alone, without the orbital moment. In trivalent americium, the usual kind, the orbital moment cancels the spin, so americium may really have no moment.", "r²SCAN puts the filled 5f levels of americium too high and the empty ones too low, so the real gap may be much wider than r²SCAN's, as it was by 1.5 to 2 eV in our tests of three dioxides."], "caution": "Some of these results are doubtful; see the notes after them.", "structure": {"cell": {"a": 13.357, "b": 5.37, "c": 13.513, "beta": 117.33}, "sites": [["Fr", "8f", 0.0995, 0.2188, 0.6504], ["Am", "4c", 0.25, 0.25, 0], ["B", "8f", 0.0889, 0.2619, 0.352], ["O", "4e", 0, 0.1814, 0.25], ["O", "8f", 0.1213, 0.5036, 0.3663], ["O", "8f", 0.1342, 0.0785, 0.4296], ["O", "8f", 0.1871, 0.3018, 0.09]], "relaxed_in": "r²SCAN", "starting_structure": "a guess, made by putting other elements into another crystal's structure, with its cell estimated from like compounds, by learned potentials and a fit to DFT's volumes"}, "values": {"magnetic_order": "ferromagnetic", "kind_of_order_is_decided_in_this_method": false, "net_moment_μB_per_formula_unit": 3.0, "magnetisation_T": 0.16, "site_moments_μB": {"Am": 2.72, "O4": -0.17}, "with_spin_orbit": {"sizes_of_spin_moments_μB": {"Am": 2.55, "O": {"from": 0.01, "to": 0.15}}, "net_spin_moment_μB_per_formula_unit": 2.89}, "without_it_on_the_same_k_points": {"sizes_of_spin_moments_μB": {"Am": 2.72, "O": {"from": 0.01, "to": 0.17}}, "net_spin_moment_μB_per_formula_unit": 3.0}, "list_of_orders": [{"order": "parallel spins", "energy_meV_per_magnetic_atom": 0}, {"order": "spins opposed in none of the Am–Am pairs at 5.37 Å, none at 6.99 Å and all at 7.20 Å", "energy_meV_per_magnetic_atom": 0.1}, {"order": "spins opposed in none of the Am–Am pairs at 5.37 Å, half at 6.99 Å and none at 7.20 Å", "energy_meV_per_magnetic_atom": 0.1}, {"order": "spins opposed in none of the Am–Am pairs at 5.37 Å, half at 6.99 Å and all at 7.20 Å", "energy_meV_per_magnetic_atom": 0.1}, {"order": "spins opposed in all of the Am–Am pairs at 5.37 Å, none at 6.99 Å and half at 7.20 Å", "energy_meV_per_magnetic_atom": 0.7}]}, "ground_state": {"method": "r²SCAN", "program": "dft", "energy_above_hull_meV_per_atom": 0}, "notes_on_the_results": {"notes": ["By their coarse meshes of k-points, the list's energies can be several meV off.", "The lowest orders that were compared lie within 1 meV per magnetic atom of each other, so in this method the crystal would order only below about 10 K, if at all, unless other pairs of spins couple more strongly.", "The magnetic order is undecided, since the lowest states are too close to rank with confidence. One of them has opposed spins and no net moment, and the values are for another.", "This is the lowest state found from ten collinear starts. The list's distances and energies, per Am, are from rougher runs with fewer k-points, on the structure relaxed from parallel spins. An order that turns over less often, as with two layers up and two down, or unevenly, as with one spin in four, lies closer to parallel spins, at +0.1 meV per Am with the full k-points, but isn't counted as the best other state. In the rougher runs, an opposed order at +0.7 meV per Am has a gap in r²SCAN that is 0.16 eV wider than parallel spins'. The list leaves out further states, from +0.2 up."]}}